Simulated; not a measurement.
{"formula": "LaBiSb", "space_group": "Cmcm", "property": "plasma frequency and Fermi velocity", "method": {"name": "r²SCAN+rVV10", "program": "The DFT code and BoltzTraP2 26.3.1", "known_error": "In our tests on 28 metals, its plasma frequencies missed the measured ones by 13% in the median and were mostly too high, most of all in the magnets Fe and FeSn, at 1.7 and 2.6 times the measured."}, "notes": ["BoltzTraP2 interpolated the bands from 484 irreducible k-points. The sums over the Fermi surface are at 300 K, without spin–orbit coupling. The plasma frequency is Drude's, unscreened. All electrons are taken to have one mean free path λ, which isn't calculated. Correlations that make electrons heavier are left out."], "caution": "The crystal's structure or ground state is in some doubt; see the notes after the results.", "values": {"plasma_frequency_eV": 4.97, "rms_fermi_velocity_1e5_m_per_s": 8.23, "resistivity_times_mean_free_path_1e-16_ohm_m2": 17.7, "lowest_plasma_frequency_eV": 2.81, "highest_plasma_frequency_eV": 6.06, "resistivity_times_mean_free_path_along_best_axis_1e-16_ohm_m2": 12.3, "resistivity_times_mean_free_path_along_worst_axis_1e-16_ohm_m2": 46.6}, "structure": {"cell": {"a": 4.628, "b": 17.494, "c": 4.543}, "sites": [["La", "4c", 0, 0.1092, 0.25], ["Bi", "4c", 0, 0.4328, 0.25], ["Sb", "4c", 0, 0.7499, 0.25]], "relaxed_in": "r²SCAN+rVV10", "starting_structure": "a calculated one from the Alexandria database"}, "ground_state": {"method": "r²SCAN+rVV10", "program": "dft", "energy_above_hull_meV_per_atom": 88, "magnetic_order": "none"}, "notes_on_the_results": {"notes": ["The plasma frequency is 6.06 eV along c, 5.44 along a and 2.81 along b, with a root mean square of 4.97. On their own k-mesh, these sums have 0.43 states per eV and atom at the Fermi level.", "The resistivity times λ is 12.3 × 10⁻¹⁶ Ω m² along c, 15.0 along a and 46.6 along b, with a harmonic mean of 17.7.", "The remaining notes are on the crystal's structure and ground state.", "Another structure of this formula, one from Alexandria in space group Cmcm too but with its atoms arranged differently, lies 27 meV per atom below the crystal."]}, "run_times": {"this_property": ["r²SCAN+rVV10 single point with band energies, 5 runs (6 atoms, 280 k-points): from 6 s (bands at 84 k-points) to 16 s (bands at 320 k-points) on 16 vCPUs (Intel Xeon), summing to 52 s.", "BoltzTraP2, band interpolation and Boltzmann transport, 3 runs (6 atoms, 5 bands): from 7 s (84 irreducible k-points) to 8 s (484 irreducible k-points) on 4 vCPUs (AMD EPYC), summing to 22 s.", "Together these used 15 vCPU-minutes."]}}